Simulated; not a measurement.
{"formula": "CuIn3P2Te2", "space_group": "P-4m2", "property": "lattice thermal conductivity", "of": {"temperature_K": 600}, "method": {"name": "the phonons' Boltzmann equation with three-phonon, four-phonon and isotope scattering, and wave-like tunnelling between branches, on forces from r²SCAN+rVV10", "program": "The DFT code, phono3py 4.13 and FourPhonon 1.3, with our own scripts for the force constants", "known_error": "In our test of r²SCAN near 300 K on 44 crystals that are bonded in three dimensions, it lay typically 13% above single crystals' measured values and 50% above polycrystals', and one in ten was off by a factor of 2."}, "notes": ["The crystal is taken as perfectly ordered, and any mixing of its elements on one kind of site, as in a solid solution, would usually lower the conductivity, and greatly if their masses differ widely.", "The conductivity is a mean over directions, for the perfect lattice as it is at 0 K, whether or not that survives to this temperature.", "The force constants were fitted to the forces in 140 randomly displaced supercells, with Born charges found by perturbation theory with r²SCAN.", "The strongest bonds set the cubic forces' share, which says little of a loosely held atom.", "The carriers' medians are weighted by the heat that each mode carries, and that of the free path needn't be the product of the other two. These medians follow whichever modes still carry the heat, so more scattering can raise them.", "Branches are counted from the lowest at each wavevector.", "The phonons' mesh has 1,445 wavevectors, and a listed mode's share of the heat is that of all its equivalent wavevectors together. The modes nearest Γ also stand for the longer waves that the mesh misses, so their shares, and those of the lowest frequencies, depend on the mesh. The four-phonon rates are sampled at random, so the lifetime and share of a mode that is scattered mostly that way can be far off.", "Tunnelling between branches is in the conductivity, and is left out of the shares of the heat and of the medians.", "The grains' walls are taken to scatter every phonon. The values by axis within one grain have the bulk crystal's tunnelling.", "An element's sites are numbered in the order in which the structure lists them.", "Wavevectors q are in the reciprocal axes of the conventional cell.", "The values leave out spin–orbit coupling.", "The remaining notes are on the crystal's structure and ground state.", "The ground state's two gaps alone don't show whether spin–orbit coupling has inverted the bands.", "r²SCAN+rVV10 puts Cu's and Ag's filled d levels too high, so such a compound's gap is typically 0.6 to 1.1 eV too narrow, and can close.", "With spin–orbit coupling a gap in r²SCAN+rVV10 is usually too narrow, unless the bands are inverted, so it needn't be nearer the real one than the gap without."], "structure": {"cell": {"a": 4.262, "c": 12.137}, "sites": [["Cu", "1a", 0, 0, 0], ["In", "1d", 0, 0, 0.5], ["In", "2f", 0.5, 0.5, 0.2639], ["P", "2g", 0, 0.5, 0.3817], ["Te", "2g", 0, 0.5, 0.8845]], "relaxed_in": "r²SCAN+rVV10", "starting_structure": "a calculated one, made by putting other elements into a structure from the Materials Project or the Crystallography Open Database and relaxing it with the learned potential PET-OMat"}, "values": {"conductivity_W_per_m_K": 4.6, "conductivity_by_axis_W_per_m_K": {"a": 5.2, "b": 5.2, "c": 3.3}, "isotopically_pure_conductivity_W_per_m_K": 4.6, "conductivity_in_100_nm_grains_W_per_m_K": 2.6, "conductivity_by_axis_within_one_100_nm_grain_W_per_m_K": {"a": 3.1, "b": 3.1, "c": 1.7}, "frequency_below_which_heat_is_carried_in_100_nm_grains_cm-1": {"50%": 51, "90%": 96}, "percent_of_heat_by_the_lowest_three_branches_in_100_nm_grains": 46, "lattice_thermal_diffusivity_mm2_per_s": 3.1, "isochoric_heat_capacity_MJ_per_m3_K": 1.48, "heat_carriers": {"median_free_path_nm": 49, "median_speed_km_per_s": 2.0, "median_lifetime_ps": 25, "percent_of_heat_capacity_that_carries_half_the_heat": 1.1}, "frequency_below_which_heat_is_carried_cm-1": {"50%": 36, "90%": 82}, "percent_of_heat_by_frequency_cm-1": {"0 to 20": 24, "20 to 40": 31, "40 to 60": 20, "60 to 80": 14, "80 to 100": 6, "100 to 120": 2, "over 120": 3}, "percent_of_heat_by_branch": {"1": 24, "2": 23, "3": 17, "4": 6, "5": 5, "6": 2, "7 to 24": 23}, "modes_that_carry_the_most_heat": [{"branch": 3, "at": "q = (1/17, 0, 0)", "equivalent_wavevectors": 4, "frequency_cm-1": 20, "speed_km_per_s": 4.2, "lifetime_ps": 140, "percent_of_heat": 4.8}, {"branch": 2, "at": "q = (1/17, 0, 0)", "equivalent_wavevectors": 4, "frequency_cm-1": 12, "speed_km_per_s": 2.6, "lifetime_ps": 220, "percent_of_heat": 2.9}, {"branch": 1, "at": "q = (1/17, 0, 0)", "equivalent_wavevectors": 4, "frequency_cm-1": 8, "speed_km_per_s": 1.7, "lifetime_ps": 480, "percent_of_heat": 2.7}, {"branch": 1, "at": "q = (1/17, 0, 1/5)", "equivalent_wavevectors": 8, "frequency_cm-1": 14, "speed_km_per_s": 2.0, "lifetime_ps": 160, "percent_of_heat": 2.4}, {"branch": 2, "at": "q = (1/17, 0, 1/5)", "equivalent_wavevectors": 8, "frequency_cm-1": 15, "speed_km_per_s": 2.1, "lifetime_ps": 140, "percent_of_heat": 2.4}, {"branch": 3, "at": "q = (1/17, 0, 1/5)", "equivalent_wavevectors": 8, "frequency_cm-1": 31, "speed_km_per_s": 4.2, "lifetime_ps": 34, "percent_of_heat": 2.2}, {"branch": 1, "at": "q = (2/17, 1/17, 1/5)", "equivalent_wavevectors": 16, "frequency_cm-1": 22, "speed_km_per_s": 2.0, "lifetime_ps": 85, "percent_of_heat": 2.0}, {"branch": 1, "at": "q = (1/17, 1/17, 0)", "equivalent_wavevectors": 4, "frequency_cm-1": 14, "speed_km_per_s": 2.3, "lifetime_ps": 200, "percent_of_heat": 1.9}], "heat_capacity_weighted_anharmonic_linewidth_percent_of_frequency": 2.3, "that_linewidth_without_four_phonon_scattering_percent": 1.0, "cubic_forces_at_classical_thermal_displacements_percent_of_harmonic": 27, "four_phonon_percent_of_heat_carrying_phonons_scattering": 29, "tunnelling_percent_of_conductivity": 2}, "ground_state": {"method": "r²SCAN+rVV10", "program": "dft", "energy_above_hull_meV_per_atom": 12, "magnetic_order": "none"}, "notes_on_the_results": {"notes": ["The conductivity would be 54% higher without four-phonon scattering, and 2% lower in the relaxation-time approximation.", "Our own correction for the longest sound waves, which phono3py's mesh samples poorly, gives 11% of the conductivity.", "Tunnelling isn't calculated again for the mean values without four-phonon scattering, with one isotope of each element and in grains, but is held at 0.09 W/(m K).", "By the fitted force constants, the lowest optical mode at Γ is 43 cm⁻¹, moving the atoms mostly perpendicular to c, with 39% of its kinetic energy on Te, 29% on In (21% on In2) and 27% on Cu; and the lowest mode of the waves that double the cell, at Z, is 28 cm⁻¹, moving the atoms mostly perpendicular to c, with 44% of its kinetic energy on Te, 40% on In (29% on In2 and 10% on In1) and 12% on Cu. Under 40 cm⁻¹ the fit can be off by tens of cm⁻¹, and can hide a weak instability.", "A separate calculation of its harmonic spectrum, by frozen waves, found no imaginary mode at its own wavevectors."]}, "run_times": {"this_property": ["Drawing of randomly displaced supercells: 1 s on 4 vCPUs (AMD EPYC).", "r²SCAN+rVV10 single point, 144 runs: from 11 s (24 atoms, 24 k-points) to 54 s (40 atoms, 48 k-points) on 16 vCPUs (AMD EPYC), summing to 54 min.", "r²SCAN DFPT permittivity and Born charges with their ground state (8 atoms, 243 k-points, 1,944-point k-mesh for the density and further k-points of its own for the field's response): 49 s on 16 vCPUs (AMD EPYC).", "phono3py and FourPhonon, phonon Boltzmann transport with three-phonon scattering and randomly sampled four-phonon processes, after a fit of force constants to given forces (8 atoms, 1,445 three-phonon q-points): 2.7 min on 16 vCPUs (AMD EPYC).", "Together these used 15 vCPU-hours."]}}